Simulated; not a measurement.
{"formula": "Sc2VCo3", "space_group": "P6_3/mmc", "property": "electric field gradients and quadrupole couplings", "method": {"name": "r²SCAN", "program": "dft", "known_error": "In our tests on 74 crystals, none a known magnet or with a U, 83 quadrupole couplings lay typically 10% from the measured ones, but small ones can be far off, and in four salts with nearly degenerate d orbitals Fe's Mössbauer splittings were mostly 1.6 to 3 times too large."}, "notes": ["The gradients are for atoms at rest. Vzz is the tensor's principal value of largest size. A coupling is the size of eQVzz/h, for the isotope's tabulated quadrupole moment Q (Stone, IAEA, INDC(NDS)-0833, 2021).", "The gradients are those of the magnetic state, whose order, uneven filling of the orbitals or slight distortion can give a site a gradient or an asymmetry that the structure's symmetry forbids. Where it makes a site's atoms differ, the largest is given. An NQR line leaves out the hyperfine field of that order, which would split it.", "The remaining notes are on the crystal's structure and ground state.", "r²SCAN puts the magnetic metals Cr, Fe and Co too low in energy beside many of their compounds, so one that has been made can seem unstable, most of all where that element is among its competing phases."], "caution": "Some of these results are doubtful; see the notes after them.", "values": {"sites": {"Sc": {"Vzz_1e21_V_per_m2": 1.39, "asymmetry": 0.0, "isotope": "45Sc", "quadrupole_coupling_size_MHz": 7.37, "highest_NQR_line_MHz": 1.58}, "V": {"Vzz_1e21_V_per_m2": -3.54, "asymmetry": 0.0, "Vzz_axis": "along c", "isotope": "51V", "quadrupole_coupling_size_MHz": 4.45, "highest_NQR_line_MHz": 0.954}, "Co": {"Vzz_1e21_V_per_m2": 2.67, "asymmetry": 0.12, "isotope": "59Co", "quadrupole_coupling_size_MHz": 27.1, "highest_NQR_line_MHz": 5.81}}}, "structure": {"cell": {"a": 5.041, "c": 7.51}, "sites": [["Sc", "4f", "1/3", "2/3", 0.0608], ["V", "2a", 0, 0, 0], ["Co", "6h", 0.8285, 0.657, 0.25]], "relaxed_in": "r²SCAN", "starting_structure": "a calculated one from the Alexandria database"}, "ground_state": {"method": "r²SCAN", "program": "dft", "energy_above_hull_meV_per_atom": 57, "magnetic_order": "antiferromagnetic", "kind_of_order_is_decided_in_this_method": false}, "notes_on_the_results": {"notes": ["By Löwdin's projections, V's d orbitals hold 4.04 electrons, and dxy + dx²−y² − (dxz + dyz)/2 − dz² is −0.03, with z along the axis of Vzz. These counts move charge from anions to cations, so they compare only between sites with like neighbours, and to about 0.03 electron. A positive imbalance makes Vzz more positive, but uneven p orbitals, which aren't counted, often outweigh it.", "At Sc and Co, a coarser mesh of k-points may change the gradient by up to a quarter, or by 0.04 × 10²¹ V/m² where it is small.", "The remaining notes are on the crystal's structure and ground state.", "The magnetic order is undecided, since the lowest states are too close to rank with confidence. DFT often gives a metal weak moments that the real one lacks, so this one's may not be real."]}, "run_times": {"this_property": ["r²SCAN single point with electric field gradients, 2 runs (12 atoms, spin-polarised): 47 s (700 k-points) and 99 s (1,521 k-points) on 16 vCPUs (AMD EPYC).", "r²SCAN single point (12 atoms, 700 k-points, spin-polarised): 54 s on 16 vCPUs (AMD EPYC).", "Together these used 53 vCPU-minutes."]}}